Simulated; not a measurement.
{"formula": "Ba8Ag2Au3", "space_group": "Cmmm", "property": "Bader charges", "method": {"name": "r²SCAN, with Bader's analysis of the density", "program": "our DFT code", "known_error": "In our tests on over 100 crystals, our DFT code's and VASP's mean charges of an element differed by 0.01 e in the median, and by about 0.3 e at most, in perchlorates, where our DFT code's match a calculation with all the electrons."}, "notes": ["Sites are numbered by element in the order of the structure's list, and are given only where an element's atoms differ by 0.05 e or more.", "A Bader charge is not an oxidation state: in a salt it's usually smaller, and in an alloy it also counts how the atoms share the space.", "Our own script averages the atoms' charges, and gives any maximum of the density on a bond between two like atoms of a non-metal or metalloid to those atoms.", "Electrons between the atoms, as in an electride, count as an atom's unless the density has a maximum there.", "The values leave out spin–orbit coupling."], "structure": {"cell": {"a": 11.436, "b": 16.188, "c": 5.652}, "sites": [["Ba", "4i", 0, 0.1213, 0], ["Ba", "4i", 0, 0.3827, 0], ["Ba", "8q", 0.2436, 0.3804, 0.5], ["Ag", "4j", 0, 0.2462, 0.5], ["Au", "2c", 0.5, 0, 0.5], ["Au", "4g", 0.2423, 0, 0]], "relaxed_in": "r²SCAN", "starting_structure": "a calculated one from the Alexandria database"}, "values": {"mean_charges_e": {"Ba": 1.03, "Ag": -1.6, "Au": -1.69}, "charges_of_unlike_sites_e": {"Au1": -1.48, "Au2": -1.79}, "mean_basin_volumes_Å3": {"Ba": 35.5, "Ag": 52.5, "Au": 44.7}}, "ground_state": {"method": "r²SCAN", "program": "our DFT code", "energy_above_hull_meV_per_atom": 40, "magnetic_order": "none"}, "run_times": {"this_property": ["Our DFT code, r²SCAN single point with Bader charges (13 atoms, 180 k-points): 22 s on 16 vCPUs (AMD EPYC)."]}}